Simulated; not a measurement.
{"formula": "RbLaGe(CN2)4", "space_group": "I-4", "property": "orbital make-up of the electronic states", "method": {"name": "r²SCAN, with Löwdin's projections of the states", "program": "our DFT code", "known_error": "In our tests on 61 crystals, our DFT code and VASP agreed within 0.05 eV on a centre and 1 point on a share nine times in ten, but another choice of orbitals often changes a share by 10 to 60% of itself, and typically moves a centre by 0.1 eV, or by 0.3 for an early metal's d and 0.7 for a metal's p."}, "notes": ["Our DFT code projects the states on free atoms' orbitals, made orthogonal by Löwdin's method, and our own script averages over energy, so counts and shares are approximate.", "A shell's centre is the mean energy of the middle 80% of its filled states, over all its element's atoms, and its marks are the means around their 10% and 90% points. Its count includes its share of the bonds, so a formally empty shell has one too.", "What a shell has below the lowest energy that is counted, as in the 2s bands of N, O and F, is left out, so its count can be short.", "Energies are from the valence-band top, and states are counted down to −12 eV, or −17 for Rb 4p and Ge 4s. A shell may have gaps between its marks, so its centre is a mean and needn't be a level. Weight in a distant band can pull a mark far out, and the centre too.", "The shares of the highest filled and the lowest empty state are means over any states that are degenerate with them. Those within 0.3 eV can differ, since a flatter band nearby can outweigh that state.", "The rest of the states lies in shells that aren't named, such as most elements' outer s, or in no orbital, as between the atoms. Most metals' empty p shells aren't projected on, so their neighbours' counts and shares take in part of that weight.", "The d shell of La is wide enough to take in part of the neighbours' states, so its weight in the filled states can be too high.", "The f shell of La is empty in the free atom, so its count is mixed in from other states, and its weight in the filled states depends much on the projection.", "r²SCAN puts the empty f levels of La too low, so their share of the lowest empty states can be too high.", "These states are calculated without spin–orbit coupling, which would split Rb 4p.", "The remaining notes are on the crystal's structure and ground state.", "The gap in r²SCAN is typically 20 to 30% too narrow, by our tests."], "values": {"filled_shells": {"Rb 4p": {"electrons_per_atom": 6.0, "centre_eV": -9.88, "lower_mark_eV": -9.9, "upper_mark_eV": -9.8}, "La 5d": {"electrons_per_atom": 1.2, "centre_eV": -3.6, "lower_mark_eV": -5.9, "upper_mark_eV": -0.7}, "La 4f": {"electrons_per_atom": 0.2, "centre_eV": -2.35, "lower_mark_eV": -5.0, "upper_mark_eV": -0.3}, "Ge 4s": {"electrons_per_atom": 0.7, "centre_eV": -9.42, "lower_mark_eV": -10.2, "upper_mark_eV": -2.2}, "Ge 4p": {"electrons_per_atom": 1.3, "centre_eV": -5.9, "lower_mark_eV": -7.9, "upper_mark_eV": -1.3}, "C 2p": {"electrons_per_atom": 2.0, "centre_eV": -4.35, "lower_mark_eV": -5.8, "upper_mark_eV": -2.7}, "N 2p": {"electrons_per_atom": 3.9, "centre_eV": -3.0, "lower_mark_eV": -6.6, "upper_mark_eV": -0.4}}, "shares_within_0.3_eV_of_the_valence_band_top_percent": {"N 2p": 95, "C 2p": 1, "La 4f": 1, "La 5d": 1, "the rest": 3}, "shares_within_0.3_eV_of_the_conduction_band_bottom_percent": {"La 4f": 30, "C 2p": 17, "Ge 4s": 15, "N 2p": 14, "La 5d": 11, "the rest": 12}, "shares_of_the_highest_filled_state_percent": {"N 2p": 95, "C 2p": 1, "the rest": 3}, "shares_of_the_lowest_empty_state_percent": {"La 4f": 19, "Ge 4s": 18, "C 2p": 17, "N 2p": 14, "La 5d": 11, "the rest": 21}}, "structure": {"cell": {"a": 8.522, "c": 6.993}, "sites": [["Rb", "2a", 0, 0, 0], ["La", "2c", 0, 0.5, 0.25], ["Ge", "2d", 0, 0.5, 0.75], ["C", "8g", 0.1936, 0.2743, 0.6251], ["N", "8g", 0.0947, 0.6326, 0.9198], ["N", "8g", 0.1531, 0.7452, 0.3386]], "relaxed_in": "r²SCAN", "starting_structure": "a calculated one from the Open Quantum Materials Database"}, "ground_state": {"method": "r²SCAN", "program": "our DFT code", "energy_above_hull_meV_per_atom": 32, "magnetic_order": "none"}, "notes_on_the_results": {"notes": ["The highest energy at which Rb 4p holds most of the states is −9.78 eV, and the next band begins 1.80 eV above that."]}, "run_times": {"this_property": ["Our DFT code, r²SCAN single point with density of states (15 atoms, 5×5×5 k-mesh, 10×10×10 k-mesh for the density of states): 45 s on 16 vCPUs (Intel Xeon)."]}}